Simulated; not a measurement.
{"formula": "TiGeSi", "space_group": "Fdd2", "property": "plasma frequency and Fermi velocity", "method": {"name": "r²SCAN", "program": "The DFT code and BoltzTraP2 26.3.1", "known_error": "In our tests on 28 metals, its plasma frequencies missed the measured ones by 13% in the median and were mostly too high, most of all in the magnets Fe and FeSn, at 1.7 and 2.6 times the measured."}, "notes": ["BoltzTraP2 interpolated the bands from 365 irreducible k-points. The sums over the Fermi surface are at 300 K, without spin–orbit coupling. The plasma frequency is Drude's, unscreened. All electrons are taken to have one mean free path λ, which isn't calculated. Correlations that make electrons heavier are left out."], "structure": {"cell": {"a": 4.905, "b": 8.64, "c": 8.43}, "sites": [["Ti", "8a", 0, 0, 0], ["Ge", "8a", 0, 0, 0.337], ["Si", "8a", 0, 0, 0.6669]], "relaxed_in": "r²SCAN", "starting_structure": "a calculated one from the Alexandria database"}, "values": {"plasma_frequency_eV": 5.15, "rms_fermi_velocity_1e5_m_per_s": 6.41, "resistivity_times_mean_free_path_1e-16_ohm_m2": 12.9, "lowest_plasma_frequency_eV": 4.97, "highest_plasma_frequency_eV": 5.3, "resistivity_times_mean_free_path_along_best_axis_1e-16_ohm_m2": 11.3, "resistivity_times_mean_free_path_along_worst_axis_1e-16_ohm_m2": 14.6}, "ground_state": {"method": "r²SCAN", "program": "dft", "energy_above_hull_meV_per_atom": 97, "magnetic_order": "none"}, "notes_on_the_results": {"notes": ["The plasma frequency is 5.30 eV along a, 5.17 along c and 4.97 along b, with a root mean square of 5.15. On their own k-mesh, these sums have 0.37 states per eV and atom at the Fermi level.", "The resistivity times λ is 11.3 × 10⁻¹⁶ Ω m² along a, 13.4 along c and 14.6 along b, with a harmonic mean of 12.9.", "The remaining notes are on the crystal's structure and ground state.", "Another structure of this formula, one from Alexandria in space group Cmcm, lies 42 meV per atom below the crystal."]}, "run_times": {"this_property": ["r²SCAN single point with band energies, 2 runs (6 atoms, 8×8×8 k-mesh): 24 s (bands at 160 k-points) and 31 s (bands at 320 k-points) on 4 vCPUs (AMD EPYC).", "r²SCAN single point with band energies (6 atoms, 8×8×8 k-mesh, bands at 365 k-points): 9 s on 16 vCPUs (AMD EPYC).", "BoltzTraP2, band interpolation and Boltzmann transport, 2 runs (6 atoms, 5 bands): 12 s (160 irreducible k-points) and 14 s (365 irreducible k-points) on 4 vCPUs (Intel Xeon).", "Together these used 7.8 vCPU-minutes."]}}